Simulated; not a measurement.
{"formula": "ScZr2Fe", "space_group": "Imm2", "property": "Bader charges", "method": {"name": "r²SCAN, with Bader's analysis of the density", "program": "our DFT code", "known_error": "In our tests on over 100 crystals, our DFT code's and VASP's mean charges of an element differed by 0.01 e in the median, and by about 0.3 e at most, in perchlorates, where our DFT code's match a calculation with all the electrons."}, "notes": ["Sites are numbered by element in the order of the structure's list, and are given only where an element's atoms differ by 0.05 e or more.", "A Bader charge is not an oxidation state: in a salt it's usually smaller, and in an alloy it also counts how the atoms share the space.", "Our own script averages the atoms' charges, and gives any maximum of the density on a bond between two like atoms of a non-metal or metalloid to those atoms.", "Electrons between the atoms, as in an electride, count as an atom's unless the density has a maximum there.", "The remaining notes are on the crystal's structure and ground state.", "r²SCAN puts the magnetic metals Cr, Fe and Co too low in energy beside many of their compounds, so one that has been made can seem unstable, most of all where that element is among its competing phases.", "r²SCAN can give a metal moments that are too large, or that the real one lacks, and can choose the wrong order."], "structure": {"cell": {"a": 3.318, "b": 4.824, "c": 9.915}, "sites": [["Sc", "2a", 0, 0, 0], ["Zr", "2a", 0, 0, 0.4127], ["Zr", "2b", 0, 0.5, 0.2075], ["Fe", "2b", 0, 0.5, 0.7123]], "relaxed_in": "r²SCAN", "starting_structure": "a calculated one from the Alexandria database"}, "values": {"mean_charges_e": {"Sc": 1.15, "Zr": 0.42, "Fe": -2.0}, "charges_of_unlike_sites_e": {"Zr1": 0.21, "Zr2": 0.63}, "mean_basin_volumes_Å3": {"Sc": 13.0, "Zr": 21.1, "Fe": 24.2}}, "ground_state": {"method": "r²SCAN", "program": "our DFT code", "energy_above_hull_meV_per_atom": 119, "magnetic_order": "antiferromagnetic"}, "run_times": {"this_property": ["Our DFT code, r²SCAN single point with Bader charges (8 atoms, 576 k-points, spin-polarised): 2.2 min on 16 vCPUs (Intel Xeon)."]}}